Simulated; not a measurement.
{"formula": "La2ScSbO7", "space_group": "Imma", "property": "lattice thermal conductivity", "of": {"temperature_K": 600}, "method": {"name": "the phonons' Boltzmann equation with three-phonon, four-phonon and isotope scattering, and wave-like tunnelling between branches, on forces from r²SCAN", "program": "The DFT code, phono3py 4.13 and FourPhonon 1.3, with our own scripts for the force constants", "known_error": "In our test of r²SCAN near 300 K on 7 crystals with such strongly damped phonons, it was typically a factor of 1.4 from the measured value, and mostly too low."}, "notes": ["The crystal is taken as perfectly ordered, and any mixing of its elements on one kind of site, as in a solid solution, would usually lower the conductivity, and greatly if their masses differ widely.", "The conductivity is a mean over directions, for the perfect lattice as it is at 0 K, whether or not that survives to this temperature.", "The force constants were fitted to the forces in 64 randomly displaced supercells, with Born charges found by perturbation theory with r²SCAN.", "The strongest bonds set the cubic forces' share, which says little of a loosely held atom.", "The carriers' medians are weighted by the heat that each mode carries, and that of the free path needn't be the product of the other two. These medians follow whichever modes still carry the heat, so more scattering can raise them.", "Branches are counted from the lowest at each wavevector.", "The phonons' mesh has 250 wavevectors, and a listed mode's share of the heat is that of all its equivalent wavevectors together. The modes nearest Γ also stand for the longer waves that the mesh misses, so their shares, and those of the lowest frequencies, depend on the mesh. The four-phonon rates are sampled at random, so the lifetime and share of a mode that is scattered mostly that way can be far off.", "Tunnelling between branches is in the conductivity, and is left out of the shares of the heat and of the medians.", "An element's sites are numbered in the order in which the structure lists them.", "Wavevectors q are in the reciprocal axes of the conventional cell.", "The values leave out spin–orbit coupling.", "The remaining notes are on the crystal's structure and ground state.", "The gap in r²SCAN is typically 20 to 30% too narrow, by our tests."], "caution": "Some of these results are doubtful; see the notes after them.", "structure": {"cell": {"a": 7.535, "b": 7.59, "c": 10.664}, "sites": [["La", "4a", 0, 0, 0], ["La", "4c", 0.25, 0.25, 0.25], ["Sc", "4d", 0.25, 0.25, 0.75], ["Sb", "4b", 0, 0, 0.5], ["O", "4e", 0, 0.25, 0.1277], ["O", "4e", 0, 0.25, 0.4323], ["O", "4e", 0, 0.25, 0.8407], ["O", "16j", 0.1926, 0.0371, 0.6239]], "relaxed_in": "r²SCAN", "starting_structure": "a guess, made by putting other elements into another crystal's structure, and relaxing or resizing it with learned potentials"}, "values": {"conductivity_W_per_m_K": 2.0, "conductivity_by_axis_W_per_m_K": {"a": 1.8, "b": 2.3, "c": 1.8}, "isotopically_pure_conductivity_W_per_m_K": 2.0, "conductivity_in_100_nm_grains_W_per_m_K": 1.7, "conductivity_by_axis_within_one_100_nm_grain_W_per_m_K": {"a": 1.6, "b": 1.9, "c": 1.6}, "frequency_below_which_heat_is_carried_in_100_nm_grains_cm-1": {"50%": 75, "90%": 347}, "percent_of_heat_by_the_lowest_three_branches_in_100_nm_grains": 46, "lattice_thermal_diffusivity_mm2_per_s": 0.7, "isochoric_heat_capacity_MJ_per_m3_K": 2.8, "heat_carriers": {"median_free_path_nm": 10, "median_speed_km_per_s": 3.2, "median_lifetime_ps": 2.6, "percent_of_heat_capacity_that_carries_half_the_heat": 0.49}, "frequency_below_which_heat_is_carried_cm-1": {"50%": 60, "90%": 298}, "percent_of_heat_by_frequency_cm-1": {"0 to 50": 41, "50 to 100": 28, "100 to 150": 11, "150 to 200": 5, "200 to 250": 3, "250 to 300": 2, "300 to 350": 2, "350 to 400": 2, "400 to 450": 1, "over 450": 5}, "percent_of_heat_by_branch": {"1": 28, "2": 20, "3": 7, "4": 3, "5": 1, "6": 9, "7 to 66": 31}, "modes_that_carry_the_most_heat": [{"branch": 1, "at": "q = (0, 1/5, 0)", "equivalent_wavevectors": 2, "frequency_cm-1": 31, "speed_km_per_s": 3.3, "lifetime_ps": 40, "percent_of_heat": 7.7}, {"branch": 1, "at": "q = (1/5, 0, 0)", "equivalent_wavevectors": 2, "frequency_cm-1": 31, "speed_km_per_s": 3.3, "lifetime_ps": 22, "percent_of_heat": 4.2}, {"branch": 2, "at": "q = (0, 1/5, 1/5)", "equivalent_wavevectors": 4, "frequency_cm-1": 38, "speed_km_per_s": 3.2, "lifetime_ps": 14, "percent_of_heat": 4.0}, {"branch": 1, "at": "q = (0, 1/5, 1/5)", "equivalent_wavevectors": 4, "frequency_cm-1": 38, "speed_km_per_s": 3.2, "lifetime_ps": 14, "percent_of_heat": 3.8}, {"branch": 1, "at": "q = (0, 0, 1/5)", "equivalent_wavevectors": 2, "frequency_cm-1": 24, "speed_km_per_s": 3.7, "lifetime_ps": 20, "percent_of_heat": 2.9}, {"branch": 3, "at": "q = (0, 0, 1/5)", "equivalent_wavevectors": 2, "frequency_cm-1": 41, "speed_km_per_s": 6.4, "lifetime_ps": 6.2, "percent_of_heat": 2.7}, {"branch": 6, "at": "q = (1/5, 1/5, 1/5)", "equivalent_wavevectors": 8, "frequency_cm-1": 89, "speed_km_per_s": 5.4, "lifetime_ps": 1.8, "percent_of_heat": 2.6}, {"branch": 1, "at": "q = (1/5, 0, 1/5)", "equivalent_wavevectors": 4, "frequency_cm-1": 38, "speed_km_per_s": 3.1, "lifetime_ps": 8.4, "percent_of_heat": 2.3}], "heat_capacity_weighted_anharmonic_linewidth_percent_of_frequency": 6.1, "cubic_forces_at_classical_thermal_displacements_percent_of_harmonic": 20, "four_phonon_percent_of_heat_carrying_phonons_scattering": 22, "tunnelling_percent_of_conductivity": 33}, "ground_state": {"method": "r²SCAN", "program": "dft", "energy_above_hull_meV_per_atom": 0, "magnetic_order": "none"}, "notes_on_the_results": {"notes": ["The conductivity would be 29% higher without four-phonon scattering, and unchanged in the relaxation-time approximation.", "Our own correction for the longest sound waves, which phono3py's mesh samples poorly, gives 13% of the conductivity.", "The grains' walls are taken to scatter every phonon. The conductivity in grains includes 0.65 W/(m K) of tunnelling, which was calculated again with the walls' scattering added to the modes' widths. The values by axis within one grain include tunnelling.", "Tunnelling isn't calculated again for the mean values without four-phonon scattering and with one isotope of each element, but is held at 0.65 W/(m K).", "By the fitted force constants, the lowest optical mode at Γ is 55 cm⁻¹, with 98% of its kinetic energy on La (80% on La1 and 18% on La2); and the lowest mode of the waves that double the cell, at q = (1/2, 0, 1/2), is 57 cm⁻¹, with 99% of its kinetic energy on La (92% on La1). A mode can be low because its atoms are heavy, so these shares needn't show which atom is held most loosely.", "At 600 K its phonons are strongly damped. Heat then also shifts their frequencies, which is left out, and can change the value by a third or more.", "A separate calculation of its harmonic spectrum, by frozen waves, found no imaginary mode at its own wavevectors."]}, "run_times": {"this_property": ["Drawing of randomly displaced supercells: 2 s on 4 vCPUs (AMD EPYC).", "r²SCAN single point, 42 runs: from 8 s (110 atoms, 2 k-points) to 34 s (110 atoms, 2×2×2 k-mesh) on 16 vCPUs (AMD EPYC), summing to 10 min.", "r²SCAN single point, 26 runs: from 19 s (88 atoms, 2 k-points) to 31 s (66 atoms, 4 k-points) on 4 vCPUs (AMD EPYC), summing to 11 min.", "r²SCAN DFPT permittivity and Born charges with their ground state (22 atoms, 3×3×3 k-mesh, further k-points of its own for the field's response): 16 s on 16 vCPUs (AMD EPYC).", "phono3py and FourPhonon, phonon Boltzmann transport with three-phonon scattering and randomly sampled four-phonon processes, after a fit of force constants to given forces (22 atoms, 250 three-phonon q-points): 5.5 min on 16 vCPUs (Intel Xeon).", "Together these used 5.0 vCPU-hours."]}}